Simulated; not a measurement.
{"material": "amorphous SiO₂/largely crystalline HfO₂ with an oxide layer of 50% In and 50% Ti", "family": "dipole layers between amorphous silica and largely crystalline hafnia", "design": {"dopant": "In", "codopant": "Ti", "share": 50}, "added_cations_1e14_per_cm2": {"In": 3.63, "Ti": 3.63}, "method": "Learned potentials made this structure. NEP89 quenched the two films, and PET-MAD relaxed them, and then, with every mass set to 25 u, melted the middle of the stack at 5000 K, held it at 3200 K for 4.5 ps, cooled it to 1400 K in 9 ps and then to 100 K, and relaxed it. r²SCAN at 500 eV (PAW, Γ point, dipole correction) then relaxed it for up to 12 steps, towards 0.12 eV/Å. Atoms tagged 0 stayed where the potentials put them, and those tagged 2 moved as one body. The undoped stacks' and crystalline oxides' values were calculated beforehand in the DFT code, with the same PAW files. A threshold shift is the vacuum step of a blank, which is the same stack with a layer of HfO₂, less this stack's.", "check_against_measurements": "This method missed its check: for six elements, differences between mean shifts were 0.32 V off, where 0.25 was allowed and predicting no change gives 0.44. That supports a large change's direction, and not its size. The other quantities are unchecked. No measured shift was compared for In. Measured with Ti alone, in other stacks: about +0.25 V for 1 nm of its oxide (Maeng et al., Applied Physics Letters 96, 082905, 2010).", "limits": "There is no silicon channel, gate metal or fixed charge, and the layer was put at the interface by hand. The potentials have no explicit long-range electrostatics. PET-MAD's energies favour large dipoles more than r²SCAN's do, so it probably exaggerates differences between layers. The slab's free faces can set its gap. The melt's height is fixed by an assumed volume for each oxide, which the added thickness mostly repeats.", "note": "This is one small glass. Its step scatters from glass to glass by 0.6 to 1.2 V, depending on the layer, so only the mean of many is a prediction. A state's shares are as the DFT code divides it among the atoms, and another division would give other shares.", "zero_of_the_shifts": "The blank only adds HfO₂ to HfO₂, which should shift nothing, yet its vacuum step lies 0.26 ± 0.05 V from that of the stack with no layer, for an unknown cause. So the zero of these shifts is unsure by about that much, and those from the blank were mostly more negative than the measured ones. This layer's mean shift is negative from the blank and positive from the stack with no layer, so the calculation doesn't show which way it moves a threshold.", "threshold_shift_of_all_cells_V": {"mean": -0.048, "standard_error": 0.059, "cells": 126, "mean_from_the_stack_with_no_layer": 0.223}, "r2SCAN": {"vacuum_step_hafnia_less_silica_eV": -1.248, "slab_gap_eV": 3.195, "highest_filled_state_shares": {"Si": 0.0, "O": 0.95, "Hf": 0.05, "Ti": 0.0, "In": 0.0}, "lowest_empty_state_shares": {"Si": 0.02, "O": 0.23, "Hf": 0.01, "Ti": 0.73, "In": 0.01}, "threshold_shift_V": 0.007, "largest_force_left_eV_per_angstrom": 0.211, "dopants": {"In": {"effective_coordination_number": 4.83, "oxygen_bond_angstrom": 2.125, "share_of_its_oxygens_on_Si": 0.44, "share_of_its_oxygens_on_Hf": 0.56}, "Ti": {"effective_coordination_number": 4.43, "oxygen_bond_angstrom": 1.883, "share_of_its_oxygens_on_Si": 0.35, "share_of_its_oxygens_on_Hf": 0.65}}, "Si_O_Si_bridges": 41, "oxygens_on_one_Si": 15, "O_O_bonds": 0}, "structure_from_the_learned_potentials": {"cell_angstrom": [10.5, 10.5, 29.0], "elements": "Si Si O O O O Si Si O Si Si Si O O Si O O O O O Si Si Si O Si Si O O Si Si O Si O O O O O Si Si O O O O O O O O O O O Si O Si O O O Si O O O Si O O O O O O O O Si Si O O O O O Hf Hf Hf O O O Hf O O O O O Hf O Hf O Hf O O O O Hf O O Hf O Hf Hf Hf O O Hf Hf O Hf O O O O O Hf O O O O O Hf Hf Hf O Hf O Hf O O O O O O Hf O O O O O Hf O Hf O Ti O Ti O O In In O O O O O O Ti In O O Ti In O O", "tags": "1110111010001000001010101001111100010000111001100100101001011110011001011121111112121222212121211222122211121122221211122121211222111122222211211111111111111111111111", "positions_angstrom": [[1.336, 0.538, 11.961], [8.115, 1.049, 9.246], [1.676, 5.969, 9.814], [2.651, 1.291, 7.27], [4.028, 9.502, 13.206], [0.054, 10.094, 12.359], [4.329, 8.2, 12.348], [8.625, 1.405, 6.16], [8.734, 7.254, 12.217], [2.862, 2.906, 7.2], [1.826, 6.92, 8.553], [10.411, 3.842, 6.111], [3.528, 6.902, 13.133], [6.499, 3.457, 7.434], [7.624, 4.631, 7.478], [4.256, 3.054, 6.279], [7.015, 5.874, 6.654], [8.949, 10.359, 5.738], [5.892, 7.939, 12.096], [7.37, 8.236, 5.612], [9.096, 0.198, 11.887], [3.783, 0.12, 7.307], [3.409, 3.786, 10.307], [3.461, 9.398, 6.276], [7.484, 8.185, 11.802], [7.291, 8.768, 8.818], [8.755, 1.414, 7.803], [6.475, 4.34, 14.295], [7.509, 5.622, 14.615], [7.967, 3.961, 10.362], [9.016, 5.449, 14.026], [3.468, 6.012, 14.556], [2.096, 7.242, 5.407], [6.136, 8.044, 7.928], [7.091, 1.838, 5.674], [3.623, 4.483, 13.853], [9.135, 4.276, 7.023], [0.604, 6.722, 5.894], [6.324, 7.329, 6.464], [3.176, 3.6, 8.659], [4.333, 2.736, 11.112], [0.372, 8.878, 17.514], [7.559, 2.424, 9.907], [7.843, 4.937, 9.041], [9.776, 2.42, 5.528], [7.536, 8.034, 10.195], [1.63, 8.437, 9.166], [1.421, 3.504, 6.693], [3.222, 7.095, 7.73], [9.469, 3.86, 11.056], [3.409, 7.758, 6.252], [8.639, 8.682, 7.859], [9.808, 6.711, 13.304], [4.869, 7.239, 5.743], [3.552, 8.18, 10.903], [10.0, 7.893, 5.629], [8.78, 8.806, 6.21], [2.274, 10.41, 10.845], [7.026, 10.352, 9.066], [7.046, 4.576, 11.503], [10.103, 2.79, 12.105], [10.082, 7.852, 14.442], [2.068, 3.988, 11.345], [5.224, 0.85, 7.083], [3.758, 9.966, 8.768], [0.696, 1.868, 11.298], [4.033, 5.262, 10.841], [0.204, 5.249, 5.274], [0.657, 6.54, 7.512], [2.821, 9.263, 9.885], [5.748, 2.313, 6.562], [9.172, 0.365, 10.27], [3.553, 3.968, 17.11], [6.632, 0.514, 18.253], [7.859, 2.455, 23.721], [1.121, 9.438, 19.961], [10.441, 2.177, 16.591], [5.063, 4.263, 19.517], [4.557, 7.536, 19.478], [2.553, 9.825, 15.83], [5.264, 9.752, 15.559], [2.609, 5.959, 23.715], [10.372, 7.783, 19.283], [10.3, 2.457, 23.664], [0.853, 6.05, 20.087], [7.861, 5.953, 23.716], [2.602, 9.458, 23.718], [10.254, 7.71, 21.707], [9.005, 7.706, 23.294], [7.561, 5.816, 16.268], [6.418, 9.454, 22.193], [0.747, 2.428, 20.183], [9.006, 0.704, 23.296], [3.772, 9.5, 19.403], [7.532, 4.201, 21.904], [1.757, 2.519, 15.845], [8.57, 7.218, 18.662], [3.752, 0.706, 23.294], [5.005, 0.704, 21.709], [7.534, 0.702, 21.908], [2.277, 2.814, 14.002], [5.005, 7.704, 21.707], [3.753, 7.707, 23.291], [3.755, 4.206, 23.295], [10.471, 0.594, 19.621], [6.167, 9.373, 20.115], [1.311, 3.817, 18.104], [1.169, 5.959, 22.188], [7.43, 9.061, 18.528], [5.99, 5.971, 20.066], [6.419, 5.953, 22.193], [7.533, 7.706, 21.906], [5.005, 4.205, 21.711], [10.256, 0.706, 21.708], [9.318, 3.832, 16.554], [10.302, 5.958, 23.661], [2.258, 5.685, 17.471], [9.36, 1.69, 18.308], [0.157, 6.093, 17.7], [2.283, 7.71, 21.899], [2.284, 0.709, 21.902], [2.76, 7.621, 18.024], [6.418, 2.452, 22.194], [9.812, 9.197, 15.833], [1.166, 9.459, 22.188], [6.231, 2.47, 20.084], [5.006, 0.642, 19.483], [10.297, 9.459, 23.663], [1.169, 2.458, 22.19], [2.608, 2.458, 23.719], [9.091, 9.584, 19.551], [6.064, 3.722, 17.706], [8.696, 4.386, 19.014], [9.856, 0.638, 15.563], [5.044, 9.454, 23.661], [9.006, 4.203, 23.291], [5.05, 2.454, 23.667], [5.051, 5.958, 23.667], [7.854, 9.455, 23.726], [2.284, 4.208, 21.904], [3.684, 2.6, 19.521], [0.079, 4.249, 19.639], [10.255, 4.204, 21.705], [2.408, 9.656, 17.8], [8.932, 1.692, 12.537], [3.912, 0.007, 14.78], [4.221, 1.992, 14.761], [2.8, 2.438, 17.932], [1.278, 1.007, 18.001], [5.784, 7.881, 17.957], [7.516, 2.472, 18.409], [6.068, 7.879, 15.853], [4.662, 6.231, 15.607], [0.403, 3.281, 13.437], [3.634, 5.645, 19.141], [0.709, 6.266, 12.569], [7.88, 9.704, 12.298], [3.814, 0.881, 17.708], [8.908, 5.413, 17.446], [5.154, 3.672, 15.788], [2.134, 5.951, 15.464], [7.998, 8.957, 16.531], [2.176, 5.794, 11.516], [5.321, 4.141, 12.333], [6.926, 7.056, 14.192], [2.186, 0.967, 13.289]]}, "structure_after_r2SCAN": {"cell_angstrom": [10.5, 10.5, 29.0], "elements": "Si Si O O O O Si Si O Si Si Si O O Si O O O O O Si Si Si O Si Si O O Si Si O Si O O O O O Si Si O O O O O O O O O O O Si O Si O O O Si O O O Si O O O O O O O O Si Si O O O O O Hf Hf Hf O O O Hf O O O O O Hf O Hf O Hf O O O O Hf O O Hf O Hf Hf Hf O O Hf Hf O Hf O O O O O Hf O O O O O Hf Hf Hf O Hf O Hf O O O O O O Hf O O O O O Hf O Hf O Ti O Ti O O In In O O O O O O Ti In O O Ti In O O", "tags": "1110111010001000001010101001111100010000111001100100101001011110011001011121111112121222212121211222122211121122221211122121211222111122222211211111111111111111111111", "positions_angstrom": [[1.325, 0.529, 11.911], [8.119, 1.036, 9.246], [1.767, 5.92, 9.776], [2.651, 1.291, 7.27], [4.049, 9.658, 12.728], [0.054, 10.129, 12.42], [4.361, 8.276, 12.031], [8.625, 1.405, 6.16], [9.133, 7.325, 11.821], [2.862, 2.906, 7.2], [1.826, 6.92, 8.553], [10.411, 3.842, 6.111], [3.562, 7.026, 12.848], [6.499, 3.457, 7.434], [7.624, 4.631, 7.478], [4.256, 3.054, 6.279], [7.015, 5.874, 6.654], [8.949, 10.359, 5.738], [5.873, 8.001, 11.79], [7.37, 8.236, 5.612], [9.059, 0.138, 11.897], [3.783, 0.12, 7.307], [3.472, 3.726, 10.271], [3.461, 9.398, 6.276], [7.584, 8.01, 11.84], [7.291, 8.768, 8.818], [8.755, 1.414, 7.803], [6.633, 4.444, 14.002], [7.687, 5.706, 14.094], [8.028, 3.964, 10.334], [9.19, 5.428, 13.583], [3.659, 6.2, 14.282], [2.096, 7.242, 5.407], [6.136, 8.044, 7.928], [7.091, 1.838, 5.674], [3.809, 4.647, 13.658], [9.135, 4.276, 7.023], [0.604, 6.722, 5.894], [6.324, 7.329, 6.464], [3.176, 3.6, 8.659], [4.339, 2.607, 11.051], [0.511, 9.094, 16.954], [7.586, 2.426, 9.912], [7.843, 4.937, 9.041], [9.776, 2.42, 5.528], [7.592, 8.043, 10.181], [1.523, 8.448, 9.057], [1.421, 3.504, 6.693], [3.222, 7.095, 7.73], [9.5, 3.83, 11.076], [3.409, 7.758, 6.252], [8.639, 8.682, 7.859], [10.042, 6.719, 12.996], [4.869, 7.239, 5.743], [3.442, 8.095, 10.679], [10.0, 7.893, 5.629], [8.78, 8.806, 6.21], [2.113, 10.383, 10.702], [7.026, 10.352, 9.066], [7.115, 4.644, 11.444], [10.042, 2.757, 12.163], [10.291, 7.794, 14.177], [2.225, 3.991, 11.43], [5.224, 0.85, 7.083], [3.758, 9.966, 8.768], [0.701, 1.918, 11.359], [4.186, 5.167, 10.704], [0.204, 5.249, 5.274], [0.657, 6.54, 7.512], [2.719, 9.258, 9.765], [5.748, 2.313, 6.562], [9.17, 0.353, 10.29], [3.788, 4.236, 16.873], [6.8, 0.742, 17.643], [7.962, 2.64, 23.097], [1.233, 9.635, 19.361], [10.646, 2.577, 15.839], [5.146, 4.464, 18.877], [4.698, 7.765, 18.914], [2.852, 9.871, 15.338], [5.578, 9.954, 14.873], [2.712, 6.144, 23.091], [10.472, 7.985, 18.718], [10.404, 2.643, 23.04], [0.99, 6.19, 19.437], [7.964, 6.138, 23.092], [2.706, 9.644, 23.094], [10.358, 7.895, 21.083], [9.109, 7.892, 22.67], [7.687, 6.243, 15.662], [6.522, 9.64, 21.57], [0.879, 2.615, 19.568], [9.11, 0.889, 22.672], [3.91, 9.765, 18.826], [7.635, 4.386, 21.28], [2.114, 2.772, 15.376], [8.657, 7.449, 18.111], [3.856, 0.891, 22.67], [5.108, 0.89, 21.085], [7.637, 0.887, 21.284], [2.47, 2.935, 13.444], [5.109, 7.889, 21.083], [3.856, 7.893, 22.667], [3.858, 4.392, 22.671], [10.598, 0.806, 18.97], [6.29, 9.57, 19.5], [1.359, 3.987, 17.485], [1.272, 6.145, 21.564], [7.545, 9.288, 17.923], [6.121, 6.15, 19.423], [6.522, 6.139, 21.569], [7.636, 7.891, 21.282], [5.108, 4.39, 21.087], [10.36, 0.891, 21.084], [9.352, 4.139, 16.01], [10.405, 6.144, 23.037], [2.334, 5.885, 17.182], [9.595, 2.021, 17.651], [0.202, 6.31, 17.169], [2.386, 7.895, 21.276], [2.387, 0.894, 21.278], [2.851, 7.828, 17.61], [6.521, 2.637, 21.57], [10.009, 9.404, 15.274], [1.27, 9.644, 21.564], [6.379, 2.678, 19.46], [5.158, 0.88, 18.871], [10.4, 9.644, 23.039], [1.273, 2.643, 21.566], [2.711, 2.644, 23.096], [9.209, 9.824, 18.929], [6.278, 3.968, 17.134], [8.743, 4.627, 18.48], [10.132, 0.852, 15.1], [5.147, 9.64, 23.037], [9.109, 4.388, 22.667], [5.153, 2.64, 23.044], [5.155, 6.144, 23.043], [7.958, 9.64, 23.102], [2.387, 4.393, 21.28], [3.819, 2.702, 19.015], [0.121, 4.395, 19.029], [10.359, 4.389, 21.081], [2.551, 9.838, 17.275], [8.872, 1.65, 12.528], [4.114, 0.171, 14.277], [4.45, 2.19, 14.11], [2.9, 2.58, 17.436], [1.479, 1.181, 17.436], [5.895, 8.129, 17.357], [7.703, 2.685, 17.793], [6.364, 8.092, 15.253], [4.961, 6.549, 15.094], [0.355, 3.186, 13.54], [3.714, 5.887, 18.769], [0.993, 6.212, 12.443], [7.947, 9.58, 12.378], [4.024, 1.149, 17.059], [8.961, 5.696, 16.927], [5.21, 3.742, 15.387], [2.363, 6.17, 15.209], [8.177, 9.174, 15.922], [2.447, 5.907, 11.421], [5.442, 3.96, 12.204], [7.26, 7.16, 13.432], [2.319, 0.986, 13.107]]}, "run_times": ["melt and quench of 2 cells with the learned potential PET-MAD, 64 runs (166 atoms): 2,006 to 6,057 s each on 4 vCPUs (AMD EPYC, Intel Xeon).", "r²SCAN relaxation, 127 runs (166 atoms): 87 to 971 s each on 16 vCPUs (AMD EPYC, Intel Xeon).", "HSE06 single point, 4 runs (166 atoms): 554 to 1,938 s each on 16 vCPUs (AMD EPYC, Intel Xeon)."]}